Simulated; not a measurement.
{"formula": "MgFe2O4", "space_group": "Imma", "property": "relaxed structure and ground state", "method": {"name": "BEEF-vdW", "program": "VASP 6.6.1", "in_general": "The crystal is relaxed with density functional theory in VASP, a plane-wave PAW code, using BEEF-vdW, a nonlocal van der Waals functional that was trained on molecules, solids and surfaces, with spin. DFT starts from a learned potential's guess (PET-MAD or PET-OMat) where that lies near the starting structure, and from the starting structure too where the guess goes far. A few collinear magnetic orders are tried wherever a moment survives, and the relaxation keeps the starting symmetry unless such an order lowers it. All this is at 0 K, for perfectly ordered crystals, without zero-point energy, spin–orbit coupling or a Hubbard U. VASP gives the energies, forces and stresses, and our own optimiser moves the atoms and the cell, with the stress corrected for the finite cutoff.", "caveats": ["The ground state's runs didn't search the filling of the open d or f shell, so a state of lower energy, perhaps with a gap, may have been missed.", "The real crystal is a cubic spinel that is mostly inverse, with Mg and Fe mixed on the octahedral sites. This is an ordered model of the wholly inverse one, in Imma, whose a and b axes lie at 45° to the cube's."]}, "values": {"volume_Å3_per_atom": 10.79, "density_g_per_cm3": 4.4, "formation_energy_eV_per_atom": -1.768, "band_gap_eV": 0.0, "magnetic_order": "ferrimagnetic", "net_spin_moment_μB_per_formula_unit": 0.0, "largest_atomic_spin_moment_μB": 3.6}, "structure": {"cell": {"a": 5.964, "b": 6.019, "c": 8.414}, "sites": [["Mg", "4a", 0, 0, 0], ["Fe", "4c", 0.25, 0.25, 0.25], ["Fe", "4e", 0, 0.25, 0.6205], ["O", "8h", 0, 0.0112, 0.2503], ["O", "8i", 0.2417, 0.25, 0.0135]], "relaxed_in": "BEEF-vdW", "starting_structure": "a guess, made by putting its elements into the structure of NiFe2O4 from the Materials Project", "before_relaxation": {"space_group": "Imma", "cell": {"a": 5.936, "b": 5.939, "c": 8.341}, "sites": [["Mg", "4a", 0, 0, 0], ["Fe", "4c", 0.25, 0.25, 0.25], ["Fe", "4e", 0, 0.25, 0.6225], ["O", "8h", 0, 0.0135, 0.2477], ["O", "8i", 0.2404, 0.25, 0.0084]]}}, "notes_on_the_results": {"notes": ["Relaxed MgFe₂O₄: space group Imma, 14 atoms in the primitive cell, 10.79 Å³ per atom, 4.40 g/cm³", "Neighbours: Mg has 6 O (4 at 2.09 and 2 at 2.11 Å) [MgO₆ octahedron, angles 86 to 94°]. Fe1 has 6 O (2 at 1.99 and 4 at 2.07 Å) [FeO₆ octahedron]. Fe2 has 4 O at 1.91 Å [FeO₄ tetrahedron]. O1 has 3 Fe (1 at 1.91 and 2 at 2.07 Å) and 1 Mg at 2.11 Å. O2 has 2 Fe at 1.91 and 1.99 Å and 2 Mg at 2.09 Å. The shortest Fe–Fe distance is 2.98 Å, Mg–Fe 2.99 Å and Mg–Mg 3.01 Å.", "Formation energy: −1.768 eV per atom, from hcp Mg (space group P6_3/mmc), ferromagnetic bcc Fe (space group Im-3m) and O₂ molecules.", "Magnetism: ferrimagnetic, with no net moment. Spins are parallel out to 2.98 Å, and opposed in all of the Fe1–Fe2 pairs at 3.46 Å and in all at 3.53 Å. The moments within atomic spheres, whose radii are about 0.4 of each atom's shortest bond and so grow with it, are Fe1 3.60, Fe2 −3.44, O1 0.04, O2 −0.04 μB.", "This is the lowest state found from 13 collinear starts. On the structure relaxed from parallel spins, rougher runs with fewer k-points give the states these energies in meV per Fe, by the share of pairs that are opposed: this order (none of Fe1–Fe1 at 3.02 Å, all of Fe1–Fe2 at 3.47 Å, all at 3.57 Å and none of Fe2–Fe2 at 3.63 Å), −367; none of Fe1–Fe1 at 3.02 Å, all of Fe1–Fe2 at 3.47 Å, half at 3.57 Å and half of Fe2–Fe2 at 3.63 Å, −281; half of Fe1–Fe1 at 3.02 Å, 3/4 of Fe1–Fe2 at 3.47 Å, half at 3.57 Å and half of Fe2–Fe2 at 3.63 Å, −258; all of Fe1–Fe1 at 3.02 Å, half of Fe1–Fe2 at 3.47 Å, half at 3.57 Å and half of Fe2–Fe2 at 3.63 Å, −230; parallel, 0. With each relaxed and with the full k-points, this state lies 394 meV per Fe below parallel spins. The list leaves out further states, from −244 up.", "Band gap (BEEF-vdW): none, or under 0.05 eV, as the valence and conduction bands touch or nearly do. They are at most 0.02 eV apart, and the search goes no further. The density of states at the Fermi level, averaged over about 0.1 eV, is 0.02 per eV per atom. Its spin polarisation is 7%, in favour of the spin of the negative moments. It is on the verge of being a half-metal, and isn't counted as one: the spin of the negative moments has a gap of 0.46 eV, with the Fermi level within 0.05 eV of its upper edge."]}, "run_times": {"this_calculation": ["The learned potential PET-OMat, first guess at the structure, which DFT may not use (14 atoms): 10 s on 4 vCPUs (AMD EPYC).", "VASP, BEEF-vdW single point, 11 runs (14 atoms): from 1.7 min (108 k-points, light settings) to 12 min (300 k-points, spin-polarised) on 16 vCPUs, summing to 49 min.", "VASP, BEEF-vdW single point, 7 runs (28 atoms, spin-polarised, light settings): from 3.2 min to 9.1 min (both of those: 54 k-points) on 32 vCPUs, summing to 35 min.", "The learned potential PET-OMat, finite-difference Hessian to precondition DFT's relaxation, 3 runs (14 atoms): 7 to 10 s each on 4 vCPUs (AMD EPYC), summing to 26 s.", "VASP, BEEF-vdW relaxation, 3 runs (14 atoms, spin-polarised): from 13 min (5×5×5 k-mesh, 3 steps) to 22 min (5×5×5 k-mesh, 4 steps) on 16 vCPUs (AMD EPYC), summing to 49 min.", "VASP, BEEF-vdW single point with band energies (14 atoms, 300 k-points, bands at 584 k-points, spin-polarised): 35 min on 16 vCPUs (Intel Xeon).", "Together these used 54 vCPU-hours."]}}